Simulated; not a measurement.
{"formula": "C4H2N2O4", "space_group": "P2_12_12_1", "property": "electric field gradients and quadrupole couplings", "method": {"name": "r²SCAN+rVV10", "program": "dft", "known_error": "In our tests on 74 crystals, 83 quadrupole couplings of various elements lay typically 10% from the measured ones, and within 25% four times in five, though small ones can be far off."}, "notes": ["The gradients are for atoms at rest. Vzz is the tensor's principal value of largest size. A coupling is the size of eQVzz/h, for the isotope's tabulated quadrupole moment Q (Stone, IAEA, INDC(NDS)-0833, 2021). A site's number counts its element's sites in the structure's order.", "Our tests had no ²H, and no ¹⁴N in a molecule. Where water or a CH₃, NH₃ or NH₄ group turns, a measured coupling is an average, and can be far smaller."], "caution": "Some of these results are doubtful; see the notes after them.", "values": {"sites": {"C1": {"Vzz_1e21_V_per_m2": 4.76, "asymmetry": 0.04}, "C2": {"Vzz_1e21_V_per_m2": 3.48, "asymmetry": 0.54}, "C3": {"Vzz_1e21_V_per_m2": 3.47, "asymmetry": 0.53}, "C4": {"Vzz_1e21_V_per_m2": 2.39, "asymmetry": 0.83}, "H1": {"Vzz_1e21_V_per_m2": 3.17, "asymmetry": 0.15, "isotope": "2H", "quadrupole_coupling_size_MHz": 0.219, "highest_NQR_line_MHz": 0.173}, "H2": {"Vzz_1e21_V_per_m2": 3.18, "asymmetry": 0.15, "isotope": "2H", "quadrupole_coupling_size_MHz": 0.22, "highest_NQR_line_MHz": 0.173}, "O1": {"Vzz_1e21_V_per_m2": -15.5, "asymmetry": 0.14, "isotope": "17O", "quadrupole_coupling_size_MHz": 9.58, "highest_NQR_line_MHz": 2.86}, "O2": {"Vzz_1e21_V_per_m2": -15.9, "asymmetry": 0.02, "isotope": "17O", "quadrupole_coupling_size_MHz": 9.87, "highest_NQR_line_MHz": 2.96}, "O3": {"Vzz_1e21_V_per_m2": -19.5, "asymmetry": 0.56, "isotope": "17O", "quadrupole_coupling_size_MHz": 12.1, "highest_NQR_line_MHz": 3.43}, "O4": {"Vzz_1e21_V_per_m2": -15.6, "asymmetry": 0.05, "isotope": "17O", "quadrupole_coupling_size_MHz": 9.64, "highest_NQR_line_MHz": 2.89}, "N1": {"Vzz_1e21_V_per_m2": -6.53, "asymmetry": 0.36, "Vzz_axis": "at 89° to the line to its nearest atom, an H", "isotope": "14N", "quadrupole_coupling_size_MHz": 3.23, "highest_NQR_line_MHz": 2.71}, "N2": {"Vzz_1e21_V_per_m2": -6.52, "asymmetry": 0.38, "Vzz_axis": "at 88° to the line to its nearest atom, an H", "isotope": "14N", "quadrupole_coupling_size_MHz": 3.22, "highest_NQR_line_MHz": 2.72}}}, "structure": {"cell": {"a": 5.753, "b": 5.82, "c": 13.588}, "sites": [["C", "4a", 0.0573, 0.2053, 0.3773], ["C", "4a", 0.0751, 0.4214, 0.4405], ["C", "4a", 0.1556, 0.6751, 0.1884], ["C", "4a", 0.2022, 0.9534, 0.6289], ["H", "4a", 0.0495, 0.1587, 0.7326], ["H", "4a", 0.1068, 0.215, 0.0255], ["O", "4a", 0.0531, 0.8065, 0.6319], ["O", "4a", 0.1776, 0.5053, 0.2396], ["O", "4a", 0.2088, 0.0638, 0.3783], ["O", "4a", 0.2426, 0.4531, 0.4934], ["N", "4a", 0.1047, 0.0714, 0.0687], ["N", "4a", 0.1862, 0.1513, 0.6847]], "relaxed_in": "r²SCAN+rVV10", "starting_structure": "a measured one, of the deuterated compound, from the Crystallography Open Database"}, "ground_state": {"method": "r²SCAN+rVV10", "program": "dft", "energy_above_hull_meV_per_atom": 176, "magnetic_order": "none"}, "notes_on_the_results": {"notes": ["By Löwdin's projections, N1's p orbital along the axis of Vzz holds 1.55 electrons, and the two across it 1.25 each on average; N2's p orbital along the axis of Vzz holds 1.55 electrons, and the two across it 1.25 each on average. These counts move charge from anions to cations, so they compare only between sites with like neighbours, and to about 0.03 electron. In our tests such counts followed large changes of a gradient, but not always those of about 10%.", "Where the asymmetry is near 1, Vzz's sign and axis say little.", "The remaining notes are on the crystal's structure and ground state.", "Another structure of this formula, a measured one (COD 2228286) in space group P2_1/c, made of separate C₄H₂O₄N₂ molecules whose atoms are bonded differently, lies 30 meV per atom below the crystal.", "In our tests on crystals of molecules, so narrow a gap in r²SCAN+rVV10 was typically 25 to 40% narrower than HSE06's, which may itself be too narrow."]}, "run_times": {"this_property": ["r²SCAN+rVV10 single point with electric field gradients (48 atoms, 100 k-points): 25 s on 16 vCPUs (Intel Xeon).", "r²SCAN+rVV10 single point (48 atoms, 100 k-points): 16 s on 16 vCPUs (AMD EPYC).", "Together these used 11 vCPU-minutes."]}}